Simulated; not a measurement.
{"formula": "ThOTe", "space_group": "P4/nmm", "property": "relaxed structure and ground state", "method": {"name": "B3LYP", "program": "dft", "in_general": "The crystal is relaxed with density functional theory in a plane-wave PAW code, using B3LYP, a hybrid functional that was fitted to molecules, with a fifth of exact exchange, with spin. DFT starts from a learned potential's guess (PET-MAD or PET-OMat) where that lies near the starting structure, and from the starting structure too where the guess goes far. A few collinear magnetic orders are tried wherever a moment survives, and the relaxation keeps the starting symmetry unless such an order lowers it. All this is at 0 K, for perfectly ordered crystals, without zero-point energy, spin–orbit coupling, a Hubbard U or long-range dispersion forces. Here r²SCAN relaxes each crystal first and searches its magnetic orders. B3LYP then relaxes it again on a coarser k-mesh, and its energy is corrected to the usual mesh by the change that r²SCAN shows between the two. In HSE06, where we tested it, that leaves an error of about 2 meV per atom in an insulator, and up to 20 in a metal. Where both functionals give a crystal no moments and a gap of over 0.15 eV, and r²SCAN shows that the coarser mesh displaces its structure, that is corrected in the same way.", "caveats": ["Spin–orbit coupling, which is left out, may narrow this gap. In our tests on 257 tellurides, pooled over methods from PBE and r²SCAN to hybrids and G₀W₀, it took 0.2 eV off the gap in the median, and up to 0.6."]}, "notes": ["Thorium has no stable isotope, so this crystal is radioactive."], "values": {"volume_Å3_per_atom": 38.85, "density_g_per_cm3": 5.35, "formation_energy_eV_per_atom": -2.938, "band_gap_eV": 2.17, "least_direct_gap_eV": 2.17, "magnetic_order": "none"}, "structure": {"origin_choice": 2, "cell": {"a": 4.06, "c": 14.145}, "sites": [["Th", "2c", 0.25, 0.25, 0.094], ["O", "2a", 0.75, 0.25, 0], ["Te", "2c", 0.25, 0.25, 0.7881]], "relaxed_in": "B3LYP", "starting_structure": "a measured one from the Crystallography Open Database", "before_relaxation": {"space_group": "P4/nmm", "origin_choice": 2, "cell": {"a": 4.128, "c": 7.558}, "sites": [["Th", "2c", 0.25, 0.25, 0.1708], ["O", "2a", 0.75, 0.25, 0], ["Te", "2c", 0.25, 0.25, 0.6348]]}}, "measured": ["The calculation began from the structure of COD 1539644 (Beck and Dausch, Zeitschrift für anorganische und allgemeine Chemie 571, 162, 1989)."], "notes_on_the_results": {"notes": ["Relaxed ThOTe: space group P4/nmm, 6 atoms in the primitive cell, 38.85 Å³ per atom, 5.35 g/cm³", "Neighbours: Th has 4 O at 2.43 Å and 4 Te at 3.32 Å [ThO₄Te₄ square antiprism; 1 more Te at 4.33 Å]. O has 4 Th at 2.43 Å. Te has 4 Th at 3.32 Å. The shortest Th–Th distance is 3.91 Å.", "The strongest bonds, judged by their lengths, form layers.", "DFT ends in this structure both from the starting structure and from a learned potential's guess. Those two relaxations were in r²SCAN, from whose result B3LYP went on.", "Formation energy: −2.938 eV per atom, from fcc Th (space group Fm-3m), O₂ molecules and trigonal Te (space group P3_121).", "Magnetism: no moments.", "r²SCAN had relaxed the crystal to 24.40 Å³ per atom.", "Band gap (B3LYP): 2.17 eV, direct, at Γ. Spin–orbit coupling, which is left out, may narrow this gap. In our tests on 257 tellurides, pooled over methods from PBE and r²SCAN to hybrids and G₀W₀, it took 0.2 eV off the gap in the median, and up to 0.6. On this structure r²SCAN's gap is 1.31 eV, and direct."]}, "run_times": {"this_calculation": ["r²SCAN single point, 4 runs (6 atoms): from 5 s (36 k-points) to 10 s (256 k-points, cell with vacuum) on 4 vCPUs (AMD EPYC), summing to 27 s.", "r²SCAN relaxation, 5 runs (6 atoms): from 8 s (128 k-points, 2 steps) to 15 s (294 k-points, 3 steps) on 4 vCPUs, summing to 57 s.", "B3LYP relaxation, 2 runs (6 atoms): 16 s (36 k-points, 2 steps) and 3.9 min (75 k-points, 22 steps) on 16 vCPUs (AMD EPYC).", "r²SCAN single point with band energies, 2 runs (6 atoms, 36 k-points): 4 s (bands at 3 k-points) and 7 s (bands at 42 k-points) on 4 vCPUs (AMD EPYC).", "B3LYP single point (6 atoms, 98 k-points, cell with vacuum): 32 s on 16 vCPUs (Intel Xeon).", "Together these used 82 vCPU-minutes."]}}